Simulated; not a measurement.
{"formula": "CsFe2F6", "space_group": "Pnma", "property": "effective masses", "method": {"name": "r²SCAN+U without spin–orbit coupling or phonons, as the bare bands' conductivity masses, averaged over each edge's carriers at 300 K", "program": "The DFT code and BoltzTraP2 26.3.1"}, "notes": ["A carrier's mass is the harmonic mean over directions.", "The distance to the next band is the least at one k-point, among the states within 0.1 eV of the edge.", "The moments are held in their order, which a real crystal may have lost at 300 K. Another order, even of nearly the same energy, can halve or double a heavy mass.", "Values are capped at 50 mₑ. A heavier mass is only rough, and the interpolation's noise can make it far too light.", "These masses can depend strongly on the U, and with the same U two codes differed by a quarter in one of our tests. Real carriers in such a crystal may hop as small polarons, which are left out.", "Coordinates of k are in the reciprocal axes of the conventional cell.", "The remaining notes are on the crystal's structure and ground state.", "In our tests on five chlorides and bromides, the gap in r²SCAN with a U was up to 1.5 eV too narrow. We have tested no fluoride, whose gap may be several eV too narrow.", "r²SCAN+U can choose the wrong magnetic order, or give one to a crystal that really has none."], "caution": "Some of these results are doubtful; see the notes after them.", "structure": {"cell": {"a": 7.196, "b": 7.512, "c": 10.401}, "sites": [["Cs", "4c", 0.0132, 0.25, 0.373], ["Fe", "4a", 0, 0, 0], ["Fe", "4c", 0.2161, 0.25, 0.7355], ["F", "4c", 0.0497, 0.25, 0.0438], ["F", "4c", 0.4538, 0.25, 0.8303], ["F", "8d", 0.142, 0.0213, 0.8442], ["F", "8d", 0.2244, 0.5611, 0.0911]], "relaxed_in": "r²SCAN+U (U = 2.5 eV on Fe)", "starting_structure": "a measured one from the Crystallography Open Database"}, "values": {"electron_mass_mₑ": "over 50", "electron_masses_by_direction_mₑ": {"along b": "over 50", "along c": "over 50", "along a": "over 50"}, "electron_density_of_states_mass_mₑ": 37, "effective_density_of_conduction_states_at_300_K_per_cm3": 5.7e+21, "conduction_bottom_at": "zone-boundary point k = (0, 0.5, 0.5)", "distance_to_the_next_conduction_band_of_its_spin_eV": 0.0, "hole_mass_mₑ": "over 50", "hole_masses_by_direction_mₑ": {"along c": "over 50", "along b": "over 50", "along a": "over 50"}, "hole_density_of_states_mass_mₑ": 33, "effective_density_of_valence_states_at_300_K_per_cm3": 4.8e+21, "valence_top_at": "zone-boundary point k = (0, 0.5, 0.5)", "distance_to_the_next_valence_band_of_its_spin_eV": 0.0}, "ground_state": {"method": "r²SCAN+U", "program": "dft", "energy_above_hull_meV_per_atom": 0, "magnetic_order": "antiferromagnetic"}, "notes_on_the_results": {"notes": ["Electrons, whose edge lies at the zone-boundary point k = (0, 0.5, 0.5): 150 mₑ along b, 1800 along c and 36000 along a, with a harmonic mean of 400. Their density-of-states mass, with all bands and valleys, is 37.2 mₑ. At the edge's own wavevector, the next band of its spin lies 0.01 eV higher. Among the states within 0.1 eV of the edge, that vertical distance falls to zero.", "Holes, whose edge lies at the zone-boundary point k = (0, 0.5, 0.5): 250 mₑ along c, 480 along b and 2200 along a, with a harmonic mean of 460. Their density-of-states mass, with all bands and valleys, is 33.1 mₑ. At the edge's own wavevector, the next band of its spin lies 0.02 eV lower. Among the states within 0.1 eV of the edge, that vertical distance falls to zero.", "HSE06 puts the conduction bottom at zone-boundary point k = (0.5, 0.5, 0.5), so the electrons' masses may differ from these.", "HSE06 puts the valence top at zone-boundary point k = (0.5, 0.5, 0.5), so the holes' masses may differ from these.", "The gap of these bands, 0.83 eV, is well under HSE06's, 1.43, but HSE06 can overstate the gaps of such compounds, so either may be the nearer."], "on_the_method": {"known_error": "We have no test on magnets or on bands as narrow as its electrons' and holes', whose masses depend strongly on the functional and the U, and whose real carriers often hop as small polarons."}}, "run_times": {"this_property": ["r²SCAN+U single point with band energies, 5 runs (36 atoms, 72 k-points, spin-polarised): from 42 s (bands at 1 k-point) to 8.1 min (bands at 320 k-points) on 16 vCPUs (AMD EPYC), summing to 19 min.", "BoltzTraP2, band interpolation and Boltzmann transport (36 atoms, 16 bands, 33 irreducible k-points): 5 s on 4 vCPUs (AMD EPYC).", "Together these used 5.2 vCPU-hours."]}}